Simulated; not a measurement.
{"formula": "Rb3Mo2Cl9", "space_group": "P6_3/mmc", "property": "relaxed structure and formation energy", "method": {"name": "r²SCAN+U+rVV10 (U = 2.7 eV on Mo)", "program": "dft", "known_error": "On oxides and halides with a U in our tests, it missed measured formation enthalpies by 0.03 eV per atom and volumes by 2% on average. Its competing phases and elements may have used any of our builds. Put on one zero, their energies agreed within 0.13 meV per atom in nine of ten, but about one magnetic run in fifty ended in another state."}, "notes": ["A learned potential took the relaxation's first steps, and DFT finished it. No distortion of lower symmetry was looked for, except any that an order of spins or orbitals brings, so the crystal may be unstable against one.", "The hull is built from a list of measured and predicted phases of these elements, in the same method. Most of those were relaxed by a learned potential and then loosely by DFT, which in a few left the potential's cell as it was.", "The energies of the metals with a U, and of O₂, F₂ and Cl₂, each have a shift that is fitted to measured formation enthalpies.", "A label such as Rb1 counts that element's sites, in the structure's order.", "The formation energy is relative to bcc Rb, Mo's fitted energy and Cl₂'s fitted energy.", "Its gap is called direct or indirect in the zone of the magnetic cell, which is twice as large as the crystal's primitive cell and folds its bands.", "r²SCAN+U+rVV10 can choose the wrong magnetic order, or give one to a crystal that really has none."], "caution": "Some of these results are doubtful; see the notes after them.", "structure": {"cell": {"a": 7.033, "c": 17.808}, "sites": [["Rb", "2b", 0, 0, 0.25], ["Rb", "4f", "1/3", "2/3", 0.0692], ["Mo", "4f", "1/3", "2/3", 0.6617], ["Cl", "6h", 0.5024, 1.0048, 0.25], ["Cl", "12k", 0.1689, 0.3378, 0.5875]], "relaxed_in": "r²SCAN+U+rVV10 (U = 2.7 eV on Mo)", "before_relaxation": {"source": "a measured one from the Crystallography Open Database", "space_group": "P6_3/mmc", "cell": {"a": 7.162, "c": 17.015}, "sites": [["Rb", "2b", 0, 0, 0.25], ["Rb", "4f", "1/3", "2/3", 0.0723], ["Mo", "4f", "1/3", "2/3", 0.6739], ["Cl", "6h", 0.4962, 0.9924, 0.25], ["Cl", "12k", 0.173, 0.346, 0.5938]]}}, "values": {"formation_energy_eV_per_atom": -1.771, "energy_above_hull_meV_per_atom": 0, "band_gap_eV": 3.56, "gap_is_direct": true, "least_direct_gap_eV": 3.56, "density_g_per_cm3": 3.34, "volume_Å3_per_atom": 27.25, "magnetic_order": "antiferromagnetic", "kind_of_order_is_decided_in_this_method": true, "net_moment_μB_per_formula_unit": 0.0, "dimensions_of_bonding": 3, "is_polar": false, "nearest_neighbours_Å": {"Mo–Cl": 2.4, "Rb–Cl": 3.43}, "neighbours": {"Rb1": "12 Cl (6 at 3.52 and 6 at 3.55 Å) [RbCl₁₂ anticuboctahedron]", "Rb2": "12 Cl (3 at 3.43, 6 at 3.53 and 3 at 3.82 Å) [RbCl₁₂ cuboctahedron]", "Mo": "6 Cl (3 at 2.40 and 3 at 2.54 Å) and 1 Mo at 3.14 Å [MoCl₆ octahedron, angles 86 to 93°]", "Cl1": "2 Mo at 2.54 Å (76° apart) and 4 Rb (2 at 3.52 and 2 at 3.82 Å)", "Cl2": "1 Mo at 2.40 Å and 4 Rb (1 at 3.43, 2 at 3.53 and 1 at 3.55 Å)"}, "lowest_mixture_of_other_formulas": [{"formula": "Rb3MoCl6", "space_group": "P-31c", "share_of_atoms": 0.714, "formation_energy_eV_per_atom": -1.881, "structure_is_by_analogy": true}, {"formula": "MoCl3", "space_group": "C2/m", "share_of_atoms": 0.286, "formation_energy_eV_per_atom": -1.308, "structure_is_from": "the Materials Project"}], "energy_above_that_mixture_meV_per_atom": -53}, "measured": ["Measured at an unlisted temperature: a = 7.162 Å and c = 17.015 Å (Stranger et al., Journal of Solid State Chemistry 69, 162, 1987; COD 1530829). The relaxed volume is 0.9% larger. In the measured cell, the relaxed fractional coordinates put every atom within 0.21 Å of its measured place. One Mo atom's nearest Mo in the measured crystal lies at 2.59 Å, and in the relaxed one those two lie 3.14 Å apart. Either the calculation or the measurement may be at fault, since published coordinates are often much less sure than the cell.", "Measured: volume 27.00 Å³/atom (diffraction)."], "notes_on_the_results": {"notes": ["Through its 6 Cl, Mo shares a face with 1 Mo. That count leaves out Rb.", "Another structure of this formula, one from our own calculations in space group R3m, lies 58 meV per atom above the crystal.", "Occupations of the d shells' natural orbitals, out of 1 for each spin, with U = 2.7 eV on Mo: Mo, majority 0.99 × 2, 0.97, 0.36 × 2 and minority 0.29 × 2, 0.13, 0.11 × 2.", "A U works against bonds between atoms of Mo or W, and favours moments in their place. In our tests the U stretched the Mo–Mo pairs of four halides 0.6 to 0.7 Å beyond their measured lengths, which r²SCAN alone missed by 0.2 to 0.3. It stretched two other crystals' by 0.2, and left several as they were. In this crystal, atoms of Mo or W have moments, and their polyhedra share edges or faces. Not all such neighbours really bond. But if these do, their moments, their couplings and the gap may be false, and a form with shorter bonds may be more stable.", "The gap in r²SCAN+U+rVV10 may be too narrow, but a U on Mo or W can also open a gap in a crystal that is really a metal."]}, "run_times": {"relaxation_and_ground_state": ["r²SCAN+U+rVV10 single point, 20 runs (spin-polarised): from 14 s (28 atoms, 32 k-points, light settings) to 86 s (56 atoms, 36 k-points, light settings) on 16 vCPUs (AMD EPYC), summing to 11 min.", "r²SCAN+U+rVV10 search for the lowest filling of the orbitals (28 atoms, 4 k-points, spin-polarised, light settings): 10 min on 4 vCPUs (AMD EPYC).", "r²SCAN+U+rVV10 relaxation, 4 runs (spin-polarised): from 32 s (28 atoms, 32 k-points, 7 steps) to 2.1 min (56 atoms, 16 k-points, 6 steps) on 16 vCPUs (AMD EPYC), summing to 4.4 min.", "r²SCAN+U+rVV10 single point (28 atoms, 32 k-points, light settings): 32 s on 4 vCPUs (AMD EPYC).", "r²SCAN+U+rVV10 single point, 5 runs (spin-polarised, light settings): from 33 s (28 atoms, 50 k-points) to 2.1 min (56 atoms, 16 k-points) on 16 vCPUs (AMD EPYC), summing to 5.7 min.", "r²SCAN+U+rVV10 single point, 2 runs (28 atoms, spin-polarised): 32 s (32 k-points) and 39 s (54 k-points) on 4 vCPUs.", "r²SCAN+U+rVV10 relaxation (28 atoms, 32 k-points, spin-polarised, 6 steps): 21 s on 16 vCPUs (AMD EPYC).", "r²SCAN+U+rVV10 single point with band energies, 2 runs (56 atoms, 36 k-points, spin-polarised): 97 s (bands at 28 k-points) and 2.9 min (bands at 29 k-points) on 16 vCPUs (AMD EPYC).", "Together these used 7.7 vCPU-hours."]}}